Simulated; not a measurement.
{"formula": "MgGaAlO4", "space_group": "Imma", "property": "electric field gradients and quadrupole couplings", "method": {"name": "r²SCAN", "program": "dft", "known_error": "In our tests on 74 crystals, 83 quadrupole couplings of various elements lay typically 10% from the measured ones, and within 25% four times in five, though small ones can be far off."}, "notes": ["The gradients are for atoms at rest. Vzz is the tensor's principal value of largest size. A coupling is the size of eQVzz/h, for the isotope's tabulated quadrupole moment Q (Stone, IAEA, INDC(NDS)-0833, 2021). A site's number counts its element's sites in the structure's order.", "The remaining notes are on the crystal's structure and ground state.", "The gap in r²SCAN is typically 20 to 30% too narrow, by our tests."], "caution": "The crystal's structure or ground state is in some doubt; see the notes after the results.", "values": {"sites": {"Mg": {"Vzz_1e21_V_per_m2": 0.85, "asymmetry": 0.32, "isotope": "25Mg", "quadrupole_coupling_size_MHz": 4.09, "highest_NQR_line_MHz": 1.2}, "Ga": {"Vzz_1e21_V_per_m2": 1.88, "asymmetry": 0.43, "isotope": "69Ga", "quadrupole_coupling_size_MHz": 7.76, "highest_NQR_line_MHz": 4.0}, "Al": {"Vzz_1e21_V_per_m2": -1.54, "asymmetry": 0.18, "Vzz_axis": "towards a neighbouring O", "isotope": "27Al", "quadrupole_coupling_size_MHz": 5.47, "highest_NQR_line_MHz": 1.63}, "O1": {"Vzz_1e21_V_per_m2": 7.81, "asymmetry": 0.37, "isotope": "17O", "quadrupole_coupling_size_MHz": 4.83, "highest_NQR_line_MHz": 1.41}, "O2": {"Vzz_1e21_V_per_m2": 6.99, "asymmetry": 0.69, "isotope": "17O", "quadrupole_coupling_size_MHz": 4.33, "highest_NQR_line_MHz": 1.21}}}, "structure": {"cell": {"a": 5.724, "b": 5.784, "c": 8.156}, "sites": [["Mg", "4c", 0.25, 0.25, 0.25], ["Ga", "4e", 0, 0.25, 0.635], ["Al", "4a", 0, 0, 0], ["O", "8h", 0, 0.0073, 0.2308], ["O", "8i", 0.2289, 0.25, 0.9993]], "relaxed_in": "r²SCAN", "starting_structure": "a calculated one from the Alexandria database"}, "ground_state": {"method": "r²SCAN", "program": "dft", "energy_above_hull_meV_per_atom": 18, "magnetic_order": "none"}, "notes_on_the_results": {"notes": ["By Löwdin's projections, Al's p orbital along the axis of Vzz holds 0.45 electrons, and the two across it 0.43 each on average. These counts move charge from anions to cations, so they compare only between sites with like neighbours, and to about 0.03 electron. In our tests an imbalance of under 0.2 electron followed the gradient poorly.", "The remaining notes are on the crystal's structure and ground state.", "The crystal lies 18 meV per atom above another structure of this formula, one from OQMD in space group P4_122."]}, "run_times": {"this_property": ["r²SCAN single point with electric field gradients (14 atoms, 300 k-points): 12 s on 4 vCPUs (AMD EPYC).", "r²SCAN single point (14 atoms, 300 k-points): 13 s on 4 vCPUs (AMD EPYC).", "Together these used 1.7 vCPU-minutes."]}}